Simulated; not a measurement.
{"formula": "LiSeF5", "space_group": "Cc", "property": "point defect", "of": {"defect": "Li vacancy"}, "method": {"name": "HSE06 supercell at one k-point, with the atoms held where r²SCAN left them after a search in PBEsol, and corrected for its size", "program": "VASP 6.6.1, with our DFT code for the band gap and the permittivities, and pydefect 0.10.1 for the correction", "known_error": "This sort of defect wasn't checked systematically, but donors' levels deeper than 0.1 eV were 0.3 eV from measured ones on average, and anion vacancies' 0.5 eV; it binds localised holes less deeply than our study in r²SCAN, by up to 2 eV in the widest gaps."}, "notes": ["Charges from +3 to −1 were calculated, in a supercell of 70 atoms whose images lie 9.8 Å apart. There, at one mean-value k-point, away from Γ, VASP relaxed 18 defect structures with PBEsol, and then, with r²SCAN, the best at each charge that the defect held. A relaxation stops, often at its first step in the second functional, once it is predicted to gain under 4 meV more in the first or 8 meV in the second, and that gain is counted. One that runs out of steps may have up to 50 meV left. The size correction (after Kumagai and Oba) uses a static permittivity of 3.4 to 6.6 by axis.", "The remaining notes are on the crystal's structure and ground state.", "The gap of a halide in r²SCAN is typically 25 to 35% too narrow, by our tests."], "caution": "Some of these results are doubtful; see the notes after them.", "values": {"host_band_gap_eV": 7.16, "stable_charges": [0, -1], "further_charges_may_be_stable": true, "transition_levels": [{"charges": "0/-1", "above_valence_band_eV": 1.29, "below_conduction_band_eV": 5.87}]}, "structure": {"cell": {"a": 8.837, "b": 6.774, "c": 7.077, "beta": 112.14}, "sites": [["Li", "4a", 0, 0.156, 0], ["Se", "4a", 0.224, 0.2759, 0.724], ["F", "4a", 0.0928, 0.3332, 0.8723], ["F", "4a", 0.1459, 0.0149, 0.6926], ["F", "4a", 0.3274, 0.4807, 0.3039], ["F", "4a", 0.3883, 0.2027, 0.6329], ["F", "4a", 0.3586, 0.1935, 0.9544]], "relaxed_in": "r²SCAN", "starting_structure": "a calculated one from the Alexandria database"}, "ground_state": {"method": "r²SCAN", "program": "our DFT code", "energy_above_hull_meV_per_atom": 14, "magnetic_order": "none"}, "notes_on_the_results": {"notes": ["VASP then ran HSE06 on two of the defect's structures and on the perfect cell, with the atoms held. Those are the states that were stable in r²SCAN or might become so, and the hybrid hasn't tested any other charge. The valence-band top is the perfect cell's highest level, moved by r²SCAN's step from its k-point to the true top, and the gap of 7.2 eV is HSE06's by our DFT code.", "As the Fermi level rises through the gap, the defect's charge goes from 0 to −1. (0/−1) lies 1.29 eV above the valence-band top and 5.87 eV below the conduction-band bottom. No positive state was found to be stable in the gap (but no starting structure put a second hole into the first one's distortion).", "Counting from the valence-band top, the study from r²SCAN's energies, in the same gap, has (0/−1) at 2.66 eV. That study's energy at a charge of 0 isn't plain r²SCAN's, whose self-interaction tends to spread a carrier. The trapped hole's energy is taken from its orbital, as calculated in the same structure without that carrier.", "At a charge of −1, its 4 nearest F (at first 1.87 Å away) move by up to 0.2 Å outwards. At a charge of 0, with one unpaired electron and 98% of the atoms' spin on one Se and four F, its 4 nearest F (at first 1.87 Å away) move by 0.1 to 0.4 Å outwards.", "With self-interaction taken out, the study in r²SCAN traps a hole 2.66 eV from the valence-band top, at a charge of 0. Methods can differ by half an eV or more on such a carrier, even on one structure.", "HSE06 often makes so wide a gap too narrow, by a few tenths of an eV or, in the widest, by over 2 eV, so levels may lie further from one edge or both than is given, and one just inside the true gap may be missed.", "The remaining notes are on the crystal's structure and ground state.", "The crystal's relaxation moved far from the starting structure."]}, "run_times": {"this_property": ["Our DFT code, r²SCAN single point (14 atoms, 48 k-points): 17 s on 4 vCPUs (Intel Xeon).", "Our DFT code, HSE06 single point with band energies (14 atoms, 30 k-points, bands at 4 k-points): 98 s on 16 vCPUs (Intel Xeon).", "Our DFT code, r²SCAN single point with band energies (14 atoms, 128 k-points, bands at 4 k-points): 28 s on 4 vCPUs (Intel Xeon).", "Our DFT code, r²SCAN DFPT Γ-point phonons, permittivity and Born charges with their ground state (14 atoms, 48 k-points, further k-points of its own for the field's response): 36 s on 16 vCPUs (Intel Xeon).", "pydefect, finite-size charge corrections, 28 runs: 1 to 3 s each on 4 vCPUs (AMD EPYC), summing to 63 s.", "Its runs, timed or not, include those on the perfect crystal, and the semilocal search for the defect's structures."]}}